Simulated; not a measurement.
{"formula": "ZnV2O6", "space_group": "Pbcn", "property": "point defect", "of": {"defect": "Mo on V's site"}, "method": {"name": "HSE06 supercell at one k-point, with the atoms held where r²SCAN left them after a search in PBEsol, and corrected for its size", "program": "VASP 6.6.1, with our DFT code for the band gap and the permittivities, and pydefect 0.10.1 for the correction", "known_error": "Twenty donors' levels were 0.13 eV from measured ones on average, but the eight deeper than 0.1 eV were 0.3 off and the worst 1.2."}, "notes": ["Charges from +1 to −1 were calculated, in a supercell of 144 atoms whose images lie 11.1 Å apart. There, at one mean-value k-point, away from Γ, VASP relaxed ten defect structures with PBEsol, and then, with r²SCAN, the best at each charge that the defect held. A relaxation stops, often at its first step in the second functional, once it is predicted to gain under 4 meV more in the first or 8 meV in the second, and that gain is counted. One that runs out of steps may have up to 50 meV left. The size correction (after Kumagai and Oba) uses a static permittivity of 22 to 34 by axis.", "Only the nearest neighbours are listed, so longer bonds may be left out.", "In such a compound of V, HSE06's gap may be too wide as well as too narrow, and the levels' depths err with it.", "The remaining notes are on the crystal's structure and ground state.", "In our tests on thirteen oxides of pentavalent V, the gap in r²SCAN was from 13% narrower than the measured one to 30% wider, and more often wider."], "caution": "Some of these results are doubtful; see the notes after them.", "values": {"host_band_gap_eV": 3.51, "stable_charges": [1, 0], "transition_levels": [{"charges": "+1/0", "above_valence_band_eV": 2.49, "below_conduction_band_eV": 1.02}]}, "structure": {"cell": {"a": 13.515, "b": 5.589, "c": 4.778}, "sites": [["Zn", "4c", 0, 0.188, 0.25], ["V", "8d", 0.1627, 0.3158, 0.7464], ["O", "8d", 0.0837, 0.1247, 0.5988], ["O", "8d", 0.0984, 0.3997, 0.0516], ["O", "8d", 0.2467, 0.3644, 0.4046]], "relaxed_in": "r²SCAN", "starting_structure": "a calculated one from the Materials Cloud three-dimensional crystals database, as copied in the data set Massive Atomic Diversity"}, "ground_state": {"method": "r²SCAN", "program": "our DFT code", "energy_above_hull_meV_per_atom": 11, "magnetic_order": "none"}, "notes_on_the_results": {"notes": ["VASP then ran HSE06 on two of the defect's structures and on the perfect cell, with the atoms held. Those are the states that were stable in r²SCAN or might become so, with any other spin that lay lowest in PBEsol but that neither of the two could hold, and the hybrid hasn't tested any other charge. The valence-band top is the perfect cell's highest level, moved by r²SCAN's step from its k-point to the true top, and the gap of 3.5 eV is HSE06's by our DFT code.", "As the Fermi level rises through the gap, the defect's charge goes from +1 to 0. (+1/0) lies 2.49 eV above the valence-band top and 1.02 eV below the conduction-band bottom. No negative state was found to be stable in the gap.", "Counting from the valence-band top, the study from r²SCAN's energies, in the same gap, has (+1/0) at 2.70 eV.", "At a charge of +1, it has 5 O at 1.74 to 2.03 Å, where V had 5 O at 1.67 to 2.04 Å. At a charge of 0, with one unpaired electron and 83% of the atoms' spin on one V, it has 5 O at 1.77 to 2.06 Å, where V had 5 O at 1.67 to 2.04 Å.", "Where Mo has a partly filled d or f shell, its levels are less sure, since its structures and spins come from semilocal functionals, and a hybrid too can misplace such a shell. At a charge of −1 the extra electrons spread widely from each of the search's usual starting structures that settled in PBEsol, whose conduction band lies too low. A DX centre isn't ruled out.", "The remaining notes are on the crystal's structure and ground state.", "Another structure of this formula, one from the Materials Project in space group C2/m, lies 6 meV per atom below the crystal."]}, "run_times": {"this_property": ["Our DFT code, r²SCAN single point (36 atoms, 24 k-points): 17 s on 4 vCPUs (AMD EPYC).", "Our DFT code, HSE06 single point with band energies (36 atoms, 24 k-points, bands at 6 k-points): 4.4 min on 16 vCPUs (AMD EPYC).", "Our DFT code, r²SCAN single point with band energies (36 atoms, 64 k-points, bands at 4 k-points): 8 s on 16 vCPUs (AMD EPYC).", "Our DFT code, r²SCAN DFPT Γ-point phonons, permittivity and Born charges with their ground state (36 atoms, 40 k-points, further k-points of its own for the field's response): 1.8 min on 16 vCPUs (AMD EPYC).", "pydefect, finite-size charge corrections, 10 runs: 2 to 3 s each on 4 vCPUs, summing to 22 s.", "Its runs, timed or not, include those on the perfect crystal, and the semilocal search for the defect's structures."]}}